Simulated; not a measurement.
{"series": "The ions of FeCp(CO)2X, in the gas", "what_changes": "the ligand X", "about": "These values are gathered from the members' own records, and the series may have further members that aren't given here. A pair of members is compared in the methods that have both. The methods disagree on it if two put it in opposite orders, each by more than any stated margin, and it's otherwise too close to tell if one is within that margin. Signs are counted likewise. A percentage is null where the mean size is within the margin. Agreement between methods doesn't show that they're right.", "quantities": [{"quantity": "the vertical ionisation energy, in eV", "methods_and_checks": ["Single points in PySCF, in a triple-zeta basis with diffuse functions (quadruple zeta for CCSD(T)), on ωB97X-D3(BJ) structures, with a shared spin–orbit shift and, unless the value is vertical, zero-point energy. A member may never have been made. The check that follows covers only the members that are marked as within it. On 24 measured vertical ionisation energies of transition metals' compounds (d⁰ and d¹⁰ halides and oxides, metallocenes and two carbonyls), ωB97M-V is off by a mean of 0.22 eV (2.3%), which passes the limit of 5% that was set beforehand, as do its trends."], "members": [{"member": "FeCpH(CO)2 (X = H)", "ωB97M-V": 7.86, "PBE0-D3(BJ)": 7.84, "r²SCAN-D4": 8.01, "B2GP-PLYP-D3(BJ)": 8.32}, {"member": "FeCpMe(CO)2 (X = Me)", "note": "In the reference determinant of B2GP-PLYP-D3(BJ), FeCpMe(CO)2⁺ at the neutral's structure is a mixture of spins (⟨S²⟩ is 0.93, against 0.75 for a pure doublet), which makes B2GP-PLYP-D3(BJ) less sure.", "ωB97M-V": 7.57, "PBE0-D3(BJ)": 7.52, "r²SCAN-D4": 7.69, "B2GP-PLYP-D3(BJ)": 7.95}, {"member": "FeCpEt(CO)2 (X = Et)", "note": "In the reference determinant of B2GP-PLYP-D3(BJ), FeCpEt(CO)2⁺ at the neutral's structure is a mixture of spins (⟨S²⟩ is 1.00, against 0.75 for a pure doublet), which makes B2GP-PLYP-D3(BJ) less sure.", "ωB97M-V": 7.52, "PBE0-D3(BJ)": 7.46, "r²SCAN-D4": 7.64, "B2GP-PLYP-D3(BJ)": 8.0}, {"member": "FeCp(SiH3)(CO)2 (X = SiH3, silyl)", "ωB97M-V": 7.97, "PBE0-D3(BJ)": 7.95, "r²SCAN-D4": 8.12, "B2GP-PLYP-D3(BJ)": 8.66}, {"member": "FeCpCl(CO)2 (X = Cl)", "ωB97M-V": 7.94, "PBE0-D3(BJ)": 7.8, "r²SCAN-D4": 7.81, "B2GP-PLYP-D3(BJ)": 7.82}], "agreement": {"margin": 0.05, "all methods": {"on_each_member's_sign": {"agree": 5, "disagree": 0}, "on_each_pair's_order": {"agree": 5, "disagree": 3, "too_close_to_tell": 2}}, "PBE0-D3(BJ) against ωB97M-V": {"on_each_member's_sign": {"agree": 5, "disagree": 0}, "on_each_pair's_order": {"agree": 7, "disagree": 0, "too_close_to_tell": 3}, "mean_difference": -0.058, "mean_absolute_difference_as_percent_of_the_mean_size": 0.7, "mean_absolute_difference_in_changes_between_members_as_percent_of_their_mean_size": 22.0}, "r²SCAN-D4 against ωB97M-V": {"on_each_member's_sign": {"agree": 5, "disagree": 0}, "on_each_pair's_order": {"agree": 7, "disagree": 1, "too_close_to_tell": 2}, "mean_difference": 0.082, "mean_absolute_difference_as_percent_of_the_mean_size": 1.7, "mean_absolute_difference_in_changes_between_members_as_percent_of_their_mean_size": 46.5}, "B2GP-PLYP-D3(BJ) against ωB97M-V": {"on_each_member's_sign": {"agree": 5, "disagree": 0}, "on_each_pair's_order": {"agree": 5, "disagree": 3, "too_close_to_tell": 2}, "mean_difference": 0.378, "mean_absolute_difference_as_percent_of_the_mean_size": 5.5, "mean_absolute_difference_in_changes_between_members_as_percent_of_their_mean_size": 135.4}}}, {"quantity": "the adiabatic ionisation energy, in eV", "methods_and_checks": ["Single points in PySCF, in a triple-zeta basis with diffuse functions (quadruple zeta for CCSD(T)), on ωB97X-D3(BJ) structures, with a shared spin–orbit shift and, unless the value is vertical, zero-point energy. A member may never have been made. Each ion has the lowest form that any start reached. Other isomers weren't searched for, and may lie lower. The check that follows covers only the members that are marked as within it. On 23 measured adiabatic ionisation energies of transition metals' compounds (small oxides, carbonyls, Cp compounds and three monofluorides), ωB97M-V is off by a mean of 0.22 eV (2.9%), which passes the limit of 5% that was set beforehand, as do its trends."], "members": [{"member": "FeCpH(CO)2 (X = H)", "ωB97M-V": 7.39, "PBE0-D3(BJ)": 7.45, "r²SCAN-D4": 7.69, "B2GP-PLYP-D3(BJ)": 8.08}, {"member": "FeCpMe(CO)2 (X = Me)", "note": "In the reference determinant of B2GP-PLYP-D3(BJ), FeCpMe(CO)2⁺ is a mixture of spins (⟨S²⟩ is 0.96, against 0.75 for a pure doublet), which makes B2GP-PLYP-D3(BJ) less sure.", "ωB97M-V": 7.23, "PBE0-D3(BJ)": 7.28, "r²SCAN-D4": 7.52, "B2GP-PLYP-D3(BJ)": 7.91}, {"member": "FeCpEt(CO)2 (X = Et)", "note": "In the reference determinant of B2GP-PLYP-D3(BJ), FeCpEt(CO)2⁺ is a mixture of spins (⟨S²⟩ is 1.04, against 0.75 for a pure doublet), which makes B2GP-PLYP-D3(BJ) less sure.", "ωB97M-V": 7.17, "PBE0-D3(BJ)": 7.17, "r²SCAN-D4": 7.37, "B2GP-PLYP-D3(BJ)": 7.94}, {"member": "FeCp(SiH3)(CO)2 (X = SiH3, silyl)", "note": "The double hybrid lies 0.83 eV outside the other functionals' range for this value. Either side may be wrong, as where one determinant describes a species badly. In the reference determinant of B2GP-PLYP-D3(BJ), FeCp(SiH3)(CO)2⁺ is a mixture of spins (⟨S²⟩ is 0.99, against 0.75 for a pure doublet), which makes B2GP-PLYP-D3(BJ) less sure.", "ωB97M-V": 7.41, "PBE0-D3(BJ)": 7.47, "r²SCAN-D4": 7.71, "B2GP-PLYP-D3(BJ)": 8.54}, {"member": "FeCpCl(CO)2 (X = Cl)", "ωB97M-V": 7.61, "PBE0-D3(BJ)": 7.56, "r²SCAN-D4": 7.69, "B2GP-PLYP-D3(BJ)": 7.66}], "agreement": {"margin": 0.05, "all methods": {"on_each_member's_sign": {"agree": 5, "disagree": 0}, "on_each_pair's_order": {"agree": 4, "disagree": 4, "too_close_to_tell": 2}}, "PBE0-D3(BJ) against ωB97M-V": {"on_each_member's_sign": {"agree": 5, "disagree": 0}, "on_each_pair's_order": {"agree": 9, "disagree": 0, "too_close_to_tell": 1}, "mean_difference": 0.024, "mean_absolute_difference_as_percent_of_the_mean_size": 0.6, "mean_absolute_difference_in_changes_between_members_as_percent_of_their_mean_size": 26.4}, "r²SCAN-D4 against ωB97M-V": {"on_each_member's_sign": {"agree": 5, "disagree": 0}, "on_each_pair's_order": {"agree": 7, "disagree": 0, "too_close_to_tell": 3}, "mean_difference": 0.234, "mean_absolute_difference_as_percent_of_the_mean_size": 3.2, "mean_absolute_difference_in_changes_between_members_as_percent_of_their_mean_size": 50.9}, "B2GP-PLYP-D3(BJ) against ωB97M-V": {"on_each_member's_sign": {"agree": 5, "disagree": 0}, "on_each_pair's_order": {"agree": 4, "disagree": 4, "too_close_to_tell": 2}, "mean_difference": 0.664, "mean_absolute_difference_as_percent_of_the_mean_size": 9.0, "mean_absolute_difference_in_changes_between_members_as_percent_of_their_mean_size": 212.3}}}, {"quantity": "the adiabatic electron affinity, in eV", "methods_and_checks": ["Single points in PySCF, in a triple-zeta basis with diffuse functions (quadruple zeta for CCSD(T)), on ωB97X-D3(BJ) structures, with a shared spin–orbit shift and, unless the value is vertical, zero-point energy. A member may never have been made. Each ion has the lowest form that any start reached. Other isomers weren't searched for, and may lie lower. The check that follows covers only the members that are marked as within it. On 36 measured adiabatic electron affinities of transition metals' compounds (mostly oxides and carbonyls, with only two halides), ωB97M-V is off by a mean of 0.20 eV (9.8%), which passes the limit of 12% that was set beforehand, as do its trends."], "members": [{"member": "FeCpH(CO)2 (X = H)", "note": "The double hybrid lies 0.61 eV outside the other functionals' range for this value. Either side may be wrong, as where one determinant describes a species badly. In the reference determinant of B2GP-PLYP-D3(BJ), FeCpH(CO)2⁻ is a mixture of spins (⟨S²⟩ is 1.22, against 0.75 for a pure doublet), which makes B2GP-PLYP-D3(BJ) less sure.", "ωB97M-V": 0.13, "PBE0-D3(BJ)": 0.22, "r²SCAN-D4": 0.34, "B2GP-PLYP-D3(BJ)": -0.48}, {"member": "FeCpMe(CO)2 (X = Me)", "note": "The double hybrid lies 0.66 eV outside the other functionals' range for this value. Either side may be wrong, as where one determinant describes a species badly. In the reference determinant of B2GP-PLYP-D3(BJ), FeCpMe(CO)2⁻ is a mixture of spins (⟨S²⟩ is 1.20, against 0.75 for a pure doublet), which makes B2GP-PLYP-D3(BJ) less sure.", "ωB97M-V": 0.22, "PBE0-D3(BJ)": 0.32, "r²SCAN-D4": 0.43, "B2GP-PLYP-D3(BJ)": -0.44}, {"member": "FeCpEt(CO)2 (X = Et)", "note": "The double hybrid lies 0.69 eV outside the other functionals' range for this value. Either side may be wrong, as where one determinant describes a species badly. In the reference determinant of B2GP-PLYP-D3(BJ), FeCpEt(CO)2⁻ is a mixture of spins (⟨S²⟩ is 1.20, against 0.75 for a pure doublet), which makes B2GP-PLYP-D3(BJ) less sure.", "ωB97M-V": 0.26, "PBE0-D3(BJ)": 0.34, "r²SCAN-D4": 0.45, "B2GP-PLYP-D3(BJ)": -0.44}, {"member": "FeCp(SiH3)(CO)2 (X = SiH3, silyl)", "note": "In the reference determinant of B2GP-PLYP-D3(BJ), FeCp(SiH3)(CO)2⁻ is a mixture of spins (⟨S²⟩ is 1.26, against 0.75 for a pure doublet), which makes B2GP-PLYP-D3(BJ) less sure.", "ωB97M-V": 0.5, "PBE0-D3(BJ)": 0.6, "r²SCAN-D4": 0.7, "B2GP-PLYP-D3(BJ)": -0.07}, {"member": "FeCpCl(CO)2 (X = Cl)", "note": "In the reference determinant of B2GP-PLYP-D3(BJ), FeCpCl(CO)2⁻ is a mixture of spins (⟨S²⟩ is 1.11, against 0.75 for a pure doublet), which makes B2GP-PLYP-D3(BJ) less sure.", "ωB97M-V": 1.34, "PBE0-D3(BJ)": 1.49, "r²SCAN-D4": 1.52, "B2GP-PLYP-D3(BJ)": 1.32}], "agreement": {"margin": 0.05, "all methods": {"on_each_member's_sign": {"agree": 1, "disagree": 4}, "on_each_pair's_order": {"agree": 7, "disagree": 0, "too_close_to_tell": 3}}, "PBE0-D3(BJ) against ωB97M-V": {"on_each_member's_sign": {"agree": 5, "disagree": 0}, "on_each_pair's_order": {"agree": 9, "disagree": 0, "too_close_to_tell": 1}, "mean_difference": 0.104, "mean_absolute_difference_as_percent_of_the_mean_size": 21.2, "mean_absolute_difference_in_changes_between_members_as_percent_of_their_mean_size": 5.6}, "r²SCAN-D4 against ωB97M-V": {"on_each_member's_sign": {"agree": 5, "disagree": 0}, "on_each_pair's_order": {"agree": 9, "disagree": 0, "too_close_to_tell": 1}, "mean_difference": 0.198, "mean_absolute_difference_as_percent_of_the_mean_size": 40.4, "mean_absolute_difference_in_changes_between_members_as_percent_of_their_mean_size": 3.0}, "B2GP-PLYP-D3(BJ) against ωB97M-V": {"on_each_member's_sign": {"agree": 1, "disagree": 4}, "on_each_pair's_order": {"agree": 7, "disagree": 0, "too_close_to_tell": 3}, "mean_difference": -0.512, "mean_absolute_difference_as_percent_of_the_mean_size": 104.5, "mean_absolute_difference_in_changes_between_members_as_percent_of_their_mean_size": 53.7}}}, {"quantity": "the peak of the total cross section for ionisation by electrons, in Å²", "methods_and_checks": ["The binary-encounter-Bethe (BEB) model, on PySCF's Hartree–Fock orbitals with its threshold moved to DFT's ionisation energy, or on G₀W₀'s levels from ωB97X-D3(BJ). Both have core potentials beyond Ne. On 1 measured peak cross section of a transition metal's compound, BEB on Hartree–Fock's levels is off by 0.30 Å² (2.0%), but that is too few to judge."], "members": [{"member": "FeCpH(CO)2 (X = H)", "BEB on Hartree–Fock's levels": 18.7, "BEB on G₀W₀'s levels": 21.7}, {"member": "FeCpMe(CO)2 (X = Me)", "BEB on Hartree–Fock's levels": 21.3, "BEB on G₀W₀'s levels": 24.8}, {"member": "FeCpEt(CO)2 (X = Et)", "BEB on Hartree–Fock's levels": 23.8, "BEB on G₀W₀'s levels": 27.9}, {"member": "FeCp(SiH3)(CO)2 (X = SiH3, silyl)", "BEB on Hartree–Fock's levels": 21.8, "BEB on G₀W₀'s levels": 25.3}, {"member": "FeCpCl(CO)2 (X = Cl)", "BEB on Hartree–Fock's levels": 21.2, "BEB on G₀W₀'s levels": 24.3}], "agreement": {"BEB on G₀W₀'s levels against BEB on Hartree–Fock's levels": {"on_each_member's_sign": {"agree": 5, "disagree": 0}, "on_each_pair's_order": {"agree": 10, "disagree": 0}, "mean_difference": 3.44, "mean_absolute_difference_as_percent_of_the_mean_size": 16.1, "mean_absolute_difference_in_changes_between_members_as_percent_of_their_mean_size": 24.1}}}, {"quantity": "the mean static electronic polarisability, in Å³", "methods_and_checks": ["ωB97M-V without its VV10 term, in PySCF, with all electrons in x2c-TZVPPall and diffuse functions. The polarisability is the electronic part alone, from the dipole in small static fields. The check that follows covers only the members that are marked as within it. On 16 measured polarisabilities (of hydrides, halides, three metallocenes and OsO4), ωB97M-V is off by a mean of 0.31 Å³ (3.6%), which passes the limit of 6% that was set beforehand, as do its trends."], "members": [{"member": "FeCpH(CO)2 (X = H)", "ωB97M-V": 15.8}, {"member": "FeCpMe(CO)2 (X = Me)", "ωB97M-V": 17.7}, {"member": "FeCpEt(CO)2 (X = Et)", "ωB97M-V": 19.5}, {"member": "FeCp(SiH3)(CO)2 (X = SiH3, silyl)", "ωB97M-V": 19.8}, {"member": "FeCpCl(CO)2 (X = Cl)", "ωB97M-V": 17.7}]}]}